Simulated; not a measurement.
{"material": "amorphous SiO₂/largely crystalline HfO₂ with an oxide layer of 50% Gd and 50% Ta", "family": "dipole layers between amorphous silica and largely crystalline hafnia", "design": {"dopant": "Gd", "codopant": "Ta", "share": 50}, "added_cations_1e14_per_cm2": {"Gd": 3.63, "Ta": 3.63}, "method": "Learned potentials made this structure. NEP89 quenched the two films, and PET-MAD relaxed them, and then, with every mass set to 25 u, melted the middle of the stack at 5000 K, held it at 3200 K for 4.5 ps, cooled it to 1400 K in 9 ps and then to 100 K, and relaxed it. r²SCAN in VASP at 420 eV (PAW, Γ point, dipole correction) then relaxed it for up to 12 steps, towards 0.12 eV/Å. Atoms tagged 0 stayed where the potentials put them, and those tagged 2 moved as one body. A threshold shift is the vacuum step of a blank, which is the same stack with a layer of HfO₂, less this stack's. The learned potential is poor for open 4f shells, so it melted Y in place of Gd, and only the DFT relaxation tells the two apart. There Gd is trivalent, with its 4f electrons held in the core, so their levels are left out of the gap. Our DFT code has no PAW file of Eu, Gd or Yb with 4f in the core, so VASP calculated these cells. The undoped ones are our DFT code's.", "check_against_measurements": "This method missed its check: for six elements, differences between mean shifts were 0.32 V off, where 0.25 was allowed and predicting no change gives 0.44. That supports a large change's direction, and not its size. The other quantities are unchecked. Measured with Gd alone, in other stacks: about −0.35 V from a cap of unknown dose, though +0.11 V without the gate's silicon overlayer (Caraveo-Frescas et al., Applied Physics Letters, 2012).", "limits": "There is no silicon channel, gate metal or fixed charge, and the layer was put at the interface by hand. The potentials have no explicit long-range electrostatics. PET-MAD's energies favour large dipoles more than r²SCAN's do, so it probably exaggerates differences between layers. The slab's free faces can set its gap. The melt's height is fixed by an assumed volume for each oxide, which the added thickness mostly repeats.", "note": "This is one small glass. Its step scatters from glass to glass by 0.6 to 1.2 V, depending on the layer, so only the mean of many is a prediction. A state's shares are of its weight inside VASP's PAW spheres, and another division would give other shares.", "zero_of_the_shifts": "The blank only adds HfO₂ to HfO₂, which should shift nothing, yet its vacuum step lies 0.26 ± 0.05 V from that of the stack with no layer, for an unknown cause. So the zero of these shifts is unsure by about that much, and those from the blank were mostly more negative than the measured ones. This layer's mean shift is negative from the blank and positive from the stack with no layer, so the calculation doesn't show which way it moves a threshold.", "threshold_shift_of_all_cells_V": {"mean": -0.164, "standard_error": 0.07, "cells": 128, "mean_from_the_stack_with_no_layer": 0.1}, "r2SCAN": {"vacuum_step_hafnia_less_silica_eV": -0.644, "slab_gap_eV": 4.1, "highest_filled_state_shares": {"O": 0.88, "Si": 0.01, "Hf": 0.0, "Ta": 0.0, "Gd": 0.11}, "lowest_empty_state_shares": {"O": 0.15, "Si": 0.0, "Hf": 0.85, "Ta": 0.0, "Gd": 0.0}, "threshold_shift_V": -0.983, "largest_force_left_eV_per_angstrom": 0.182, "dopants": {"Gd": {"effective_coordination_number": 4.63, "oxygen_bond_angstrom": 2.246, "share_of_its_oxygens_on_Si": 0.5, "share_of_its_oxygens_on_Hf": 0.5}, "Ta": {"effective_coordination_number": 5.04, "oxygen_bond_angstrom": 1.937, "share_of_its_oxygens_on_Si": 0.25, "share_of_its_oxygens_on_Hf": 0.75}}, "Si_O_Si_bridges": 42, "oxygens_on_one_Si": 12, "O_O_bonds": 0}, "structure_from_the_learned_potentials": {"cell_angstrom": [10.5, 10.5, 30.0], "elements": "O O O Si O Si Si Si O O O O O O Si O Si Si O O O O O O Si O Si O O Si Si Si O Si O O O Si Si O O O O O O O O Si O O O Si O Si O O O O O O Si O Si O Si O Si O Si O Si O O O O O O O Hf O O O O O O Hf Hf Hf O Hf O Hf O O Hf O O O O O O O O O O Hf O O Hf O O O O Hf O Hf Hf O O O O Hf O Hf O O Hf O O O Hf Hf O O Hf Hf Hf Hf O Hf Hf O O Hf Ta O O O O O O O O O O Gd Gd Gd Ta O O O Ta Ta O O O Gd", "tags": "101000111111111001111000110001010101111100111011101011100000001001110000112112112122122211111222121211211222112211112222212112211111212222212221111111111111111111111111", "positions_angstrom": [[6.012, 7.817, 11.828], [4.009, 0.845, 5.957], [1.443, 3.07, 12.018], [4.506, 9.771, 6.072], [3.148, 3.468, 6.425], [2.521, 4.906, 7.021], [3.506, 5.203, 9.989], [9.406, 2.927, 9.387], [4.487, 2.696, 14.244], [10.2, 6.097, 11.012], [2.838, 4.829, 13.938], [0.45, 0.707, 11.446], [2.364, 5.932, 10.873], [9.758, 9.764, 13.218], [1.778, 1.228, 15.448], [4.399, 2.02, 8.317], [7.486, 9.611, 6.264], [3.964, 2.173, 9.872], [8.062, 3.634, 16.126], [2.67, 1.33, 10.3], [5.139, 10.309, 12.488], [7.993, 0.663, 6.122], [10.472, 0.589, 6.507], [8.596, 8.468, 5.849], [5.835, 0.414, 11.209], [7.56, 6.237, 10.588], [9.773, 7.464, 6.405], [3.448, 8.718, 5.361], [9.188, 4.302, 8.535], [8.946, 4.789, 15.284], [3.411, 1.947, 7.02], [8.852, 7.006, 11.17], [0.634, 7.739, 5.516], [1.284, 1.995, 10.872], [2.069, 1.305, 7.678], [10.294, 8.152, 15.084], [0.953, 7.588, 12.685], [10.38, 0.723, 12.944], [1.113, 6.902, 11.196], [8.592, 2.903, 10.757], [2.666, 6.396, 6.313], [0.243, 10.16, 8.902], [9.126, 8.388, 10.304], [3.623, 3.664, 10.452], [4.175, 6.55, 16.238], [9.349, 5.873, 6.332], [5.83, 9.955, 9.91], [10.148, 8.188, 13.508], [1.209, 8.067, 10.085], [8.902, 1.745, 8.401], [5.262, 1.862, 10.762], [9.834, 4.478, 7.046], [4.934, 5.672, 10.678], [7.983, 2.236, 12.104], [0.486, 2.682, 9.63], [1.863, 9.152, 7.201], [10.144, 7.732, 7.982], [6.03, 9.548, 5.491], [9.42, 3.087, 6.241], [0.948, 4.583, 7.195], [9.185, 1.55, 6.8], [3.348, 5.159, 8.378], [6.046, 6.89, 10.549], [7.209, 9.273, 7.826], [2.166, 7.961, 6.087], [0.792, 0.29, 16.334], [10.399, 8.632, 9.304], [7.396, 0.705, 11.711], [1.078, 0.036, 7.563], [4.611, 9.432, 7.67], [5.838, 8.989, 8.624], [5.655, 7.423, 9.013], [6.156, 5.113, 17.593], [4.357, 6.238, 18.952], [1.707, 4.261, 24.586], [8.056, 5.311, 19.321], [1.832, 2.808, 15.785], [4.146, 0.752, 24.636], [6.697, 9.5, 16.886], [5.314, 7.574, 21.007], [1.742, 2.514, 22.63], [8.618, 0.847, 20.456], [1.706, 0.761, 24.583], [6.958, 7.755, 24.587], [0.679, 0.858, 21.061], [5.583, 4.255, 23.113], [0.335, 4.257, 23.111], [8.252, 6.004, 24.211], [10.21, 4.253, 21.052], [2.516, 2.159, 20.603], [4.109, 9.218, 18.001], [3.621, 6.158, 20.826], [0.284, 5.955, 18.887], [4.148, 4.254, 24.637], [5.583, 0.753, 23.114], [9.396, 0.757, 24.639], [8.039, 6.108, 15.654], [1.744, 9.505, 22.629], [1.468, 7.888, 17.022], [9.399, 4.256, 24.637], [0.286, 9.495, 18.738], [0.21, 7.816, 21.073], [9.715, 2.508, 22.821], [10.417, 4.787, 15.981], [3.012, 0.132, 20.27], [8.25, 9.504, 24.212], [9.72, 9.509, 22.823], [4.466, 2.504, 22.824], [4.807, 0.243, 19.211], [1.161, 2.516, 19.286], [6.993, 6.006, 22.628], [9.718, 6.006, 22.818], [6.437, 7.555, 17.658], [4.62, 4.016, 18.76], [5.494, 4.904, 20.557], [9.656, 6.179, 20.371], [8.248, 2.506, 24.214], [4.468, 9.503, 22.821], [6.994, 9.5, 22.63], [6.958, 4.258, 24.584], [1.708, 7.754, 24.58], [3.239, 7.53, 17.808], [1.744, 6.002, 22.625], [7.537, 9.775, 20.65], [8.661, 9.438, 16.857], [4.468, 6.003, 22.821], [0.332, 0.759, 23.114], [2.592, 7.735, 19.91], [4.043, 2.154, 19.276], [3.023, 4.254, 20.437], [1.407, 9.334, 20.376], [9.877, 2.344, 20.338], [9.4, 7.754, 24.633], [6.633, 9.715, 18.929], [0.335, 7.755, 23.109], [5.586, 7.753, 23.114], [2.999, 6.003, 24.209], [2.998, 2.505, 24.212], [4.148, 7.753, 24.637], [6.436, 6.618, 19.571], [3.0, 9.502, 24.211], [6.992, 2.504, 22.631], [6.955, 0.754, 24.584], [3.761, 4.5, 15.632], [6.192, 6.461, 15.982], [8.053, 7.72, 20.312], [5.793, 0.422, 20.981], [9.217, 1.839, 13.12], [8.792, 7.524, 12.758], [9.302, 4.597, 13.748], [5.557, 5.162, 14.676], [6.392, 0.282, 15.041], [6.499, 2.835, 18.812], [6.857, 3.169, 12.687], [2.986, 4.634, 17.543], [0.883, 3.87, 13.89], [6.771, 9.234, 13.322], [0.878, 4.202, 17.805], [4.953, 1.435, 15.585], [1.06, 1.165, 13.976], [9.36, 3.086, 18.534], [3.262, 0.564, 15.53], [7.705, 3.875, 17.999], [0.068, 9.147, 16.866], [4.78, 3.017, 16.704], [5.562, 0.715, 17.319], [6.279, 8.208, 15.21], [4.996, 4.104, 12.737]]}, "structure_after_r2SCAN": {"cell_angstrom": [10.5, 10.5, 30.0], "elements": "O O O Si O Si Si Si O O O O O O Si O Si Si O O O O O O Si O Si O O Si Si Si O Si O O O Si Si O O O O O O O O Si O O O Si O Si O O O O O O Si O Si O Si O Si O Si O Si O O O O O O O Hf O O O O O O Hf Hf Hf O Hf O Hf O O Hf O O O O O O O O O O Hf O O Hf O O O O Hf O Hf Hf O O O O Hf O Hf O O Hf O O O Hf Hf O O Hf Hf Hf Hf O Hf Hf O O Hf Ta O O O O O O O O O O Gd Gd Gd Ta O O O Ta Ta O O O Gd", "tags": "101000111111111001111000110001010101111100111011101011100000001001110000112112112122122211111222121211211222112211112222212112211111212222212221111111111111111111111111", "positions_angstrom": [[6.057, 7.625, 11.779], [4.009, 0.845, 5.957], [1.564, 2.74, 12.071], [4.506, 9.771, 6.072], [3.148, 3.468, 6.425], [2.521, 4.906, 7.021], [3.563, 5.1, 9.972], [9.423, 2.916, 9.4], [4.525, 2.242, 14.262], [10.283, 5.985, 10.838], [2.845, 4.387, 14.078], [0.464, 0.448, 11.412], [2.469, 5.867, 10.881], [9.66, 9.475, 13.178], [1.859, 0.668, 15.41], [4.399, 2.02, 8.317], [7.486, 9.611, 6.264], [3.942, 2.048, 9.875], [7.998, 3.018, 16.091], [2.66, 1.148, 10.215], [5.335, 10.153, 12.598], [7.993, 0.663, 6.122], [10.472, 0.589, 6.507], [8.596, 8.468, 5.849], [5.895, 0.306, 11.273], [7.624, 6.152, 10.399], [9.773, 7.464, 6.405], [3.448, 8.718, 5.361], [9.188, 4.302, 8.535], [8.911, 4.221, 15.346], [3.411, 1.947, 7.02], [8.916, 6.855, 11.047], [0.634, 7.739, 5.516], [1.282, 1.766, 10.862], [2.069, 1.305, 7.678], [10.284, 7.778, 15.012], [0.976, 7.442, 12.608], [10.361, 0.41, 12.902], [1.18, 6.803, 11.116], [8.632, 2.907, 10.785], [2.666, 6.396, 6.313], [0.243, 10.16, 8.902], [9.196, 8.322, 10.326], [3.575, 3.546, 10.407], [4.217, 5.993, 16.338], [9.349, 5.873, 6.332], [5.786, 9.914, 9.932], [10.147, 7.904, 13.453], [1.277, 8.001, 10.026], [8.902, 1.745, 8.401], [5.153, 1.729, 10.9], [9.834, 4.478, 7.046], [5.034, 5.493, 10.561], [8.056, 2.114, 12.086], [0.484, 2.584, 9.686], [1.863, 9.152, 7.201], [10.144, 7.732, 7.982], [6.03, 9.548, 5.491], [9.42, 3.087, 6.241], [0.948, 4.583, 7.195], [9.185, 1.55, 6.8], [3.348, 5.159, 8.378], [6.089, 6.75, 10.469], [7.209, 9.273, 7.826], [2.166, 7.961, 6.087], [0.971, -0.318, 16.347], [10.447, 8.614, 9.31], [7.48, 0.637, 11.559], [1.078, 0.036, 7.563], [4.611, 9.432, 7.67], [5.838, 8.989, 8.624], [5.655, 7.423, 9.013], [6.181, 4.517, 17.658], [4.38, 5.559, 18.995], [1.776, 3.525, 24.58], [8.084, 4.623, 19.347], [1.925, 2.228, 15.834], [4.215, 0.016, 24.63], [6.797, 8.95, 16.904], [5.368, 6.847, 21.016], [1.811, 1.778, 22.623], [8.669, 0.094, 20.547], [1.775, 0.025, 24.576], [7.028, 7.019, 24.581], [0.718, 0.13, 21.074], [5.652, 3.519, 23.107], [0.404, 3.522, 23.104], [8.321, 5.268, 24.204], [10.248, 3.526, 21.05], [2.54, 1.447, 20.61], [3.976, 8.503, 18.194], [3.66, 5.434, 20.857], [0.332, 5.29, 18.941], [4.218, 3.518, 24.631], [5.652, 0.017, 23.108], [9.465, 0.021, 24.632], [8.062, 5.546, 15.792], [1.813, 8.77, 22.622], [1.44, 7.179, 16.987], [9.468, 3.52, 24.63], [0.431, 8.885, 18.764], [0.228, 7.119, 21.079], [9.784, 1.773, 22.814], [10.349, 4.082, 16.1], [3.063, -0.545, 20.368], [8.319, 8.768, 24.206], [9.789, 8.773, 22.817], [4.536, 1.768, 22.817], [4.794, -0.437, 19.22], [1.16, 1.761, 19.308], [7.062, 5.27, 22.621], [9.787, 5.27, 22.811], [6.481, 7.017, 17.707], [4.641, 3.334, 18.793], [5.52, 4.18, 20.556], [9.677, 5.481, 20.398], [8.318, 1.77, 24.207], [4.537, 8.767, 22.814], [7.064, 8.764, 22.623], [7.027, 3.522, 24.577], [1.777, 7.018, 24.574], [3.166, 6.816, 17.911], [1.813, 5.266, 22.618], [7.532, 9.068, 20.642], [8.758, 8.888, 16.934], [4.538, 5.268, 22.814], [0.401, 0.023, 23.107], [2.594, 6.982, 20.003], [4.041, 1.46, 19.26], [3.042, 3.543, 20.411], [1.475, 8.638, 20.433], [9.892, 1.609, 20.359], [9.469, 7.018, 24.627], [6.677, 9.194, 18.89], [0.404, 7.019, 23.102], [5.656, 7.017, 23.107], [3.068, 5.267, 24.203], [3.067, 1.769, 24.205], [4.217, 7.017, 24.631], [6.459, 5.916, 19.554], [3.069, 8.766, 24.205], [7.061, 1.768, 22.624], [7.024, 0.018, 24.577], [3.838, 3.942, 15.684], [6.204, 5.952, 16.046], [8.056, 7.042, 20.272], [5.809, -0.307, 20.995], [9.285, 1.611, 13.069], [8.824, 7.206, 12.677], [9.322, 4.198, 13.809], [5.568, 4.681, 14.714], [6.607, -0.159, 15.118], [6.495, 2.146, 18.775], [6.882, 2.948, 12.717], [3.04, 4.032, 17.568], [0.888, 3.398, 13.995], [6.909, 8.871, 13.363], [0.929, 3.496, 17.888], [5.035, 0.89, 15.544], [1.026, 0.729, 13.988], [9.325, 2.349, 18.576], [3.344, 0.012, 15.29], [7.719, 3.208, 17.996], [0.161, 8.568, 16.899], [4.838, 2.404, 16.718], [5.358, -0.058, 17.241], [6.365, 7.697, 15.225], [4.914, 3.686, 12.739]]}, "run_times": ["melt and quench of 2 cells with the learned potential PET-MAD, 64 runs (168 atoms): 2,312 to 5,656 s each on 4 vCPUs (AMD EPYC, Intel Xeon).", "r²SCAN relaxation in VASP, 128 runs (168 atoms): 1,260 to 5,704 s each on 16 vCPUs (AMD EPYC, Intel Xeon).", "HSE06 single point in VASP, 4 runs (168 atoms): 2,047 to 4,325 s each on 16 vCPUs (AMD EPYC)."]}